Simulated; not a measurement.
{"material": "amorphous SiO₂/largely crystalline HfO₂ with an oxide layer of 50% B and 50% Sc, at 10.9×10¹⁴ cations/cm²", "family": "thinner and thicker dipole layers between amorphous silica and largely crystalline hafnia", "design": {"dopant": "Sc", "codopant": "B", "share": 50, "cations": 12}, "added_cations_1e14_per_cm2": {"B": 5.44, "Sc": 5.44}, "method": "Learned potentials made this structure. NEP89 quenched the two films, and PET-MAD relaxed them, and then, with every mass set to 25 u, melted the middle of the stack at 5000 K, held it at 3200 K for 4.5 ps, cooled it to 1400 K in 9 ps and then to 100 K, and relaxed it. r²SCAN at 500 eV (PAW, Γ point, dipole correction) then relaxed it for up to 12 steps, towards 0.12 eV/Å. Atoms tagged 0 stayed where the potentials put them, and those tagged 2 moved as one body. The undoped stacks' and crystalline oxides' values were calculated beforehand in the DFT code, with the same PAW files. A threshold shift is the vacuum step of a blank, which is the same stack with a layer of HfO₂, less this stack's. The blank's layer has as many cations as this one. What HSE06 adds to the blank is taken from a blank with eight. No cell was tested for whether bonds still join the silica to the hafnia.", "check_against_measurements": "At this dose the method failed its check. With La, Al and Y, mean shifts from the blank were 0.37 V off, where predicting no shift gives 0.29, though the three came out in the measured order. From the stack with no layer, which wasn't the check's zero, they were 0.20 V off. The measured values were interpolated or scaled from other doses, and the other elements and quantities are unchecked at this one. No measured shift was compared for B. Measured with Sc alone, in other stacks: −0.05 V for a whole film of its oxide, with fixed charge taken out (Adachi et al., ECS Transactions 11(4), 157, 2007).", "limits": "There is no silicon channel, gate metal or fixed charge, and the layer was put at the interface by hand. The potentials have no explicit long-range electrostatics. PET-MAD's energies favour large dipoles more than r²SCAN's do, so it probably exaggerates differences between layers. The slab's free faces can set its gap. The melt's height is fixed by an assumed volume for each oxide, which the added thickness mostly repeats.", "note": "This is one small glass. Its step scatters from glass to glass by 0.6 to 1.2 V, depending on the layer, so only the mean of many is a prediction. A state's shares are as the DFT code divides it among the atoms, and another division would give other shares.", "zero_of_the_shifts": "The blank only adds HfO₂ to HfO₂, which should shift nothing, yet its vacuum step lies 0.41 ± 0.05 V from that of the stack with no layer, for an unknown cause. So the zero of these shifts is unsure by about that much, and those from the blank were mostly more negative than the measured ones. This layer's mean shift is negative from the blank and positive from the stack with no layer, so the calculation doesn't show which way it moves a threshold.", "threshold_shift_of_all_cells_V": {"mean": -0.246, "standard_error": 0.081, "cells": 127, "mean_from_the_stack_with_no_layer": 0.161}, "r2SCAN": {"vacuum_step_hafnia_less_silica_eV": -2.175, "slab_gap_eV": 3.847, "highest_filled_state_shares": {"O": 0.95, "Si": 0.01, "Hf": 0.02, "B": 0.01, "Sc": 0.02}, "lowest_empty_state_shares": {"O": 0.5, "Si": 0.0, "Hf": 0.49, "B": 0.01, "Sc": 0.0}, "threshold_shift_V": 0.104, "largest_force_left_eV_per_angstrom": 0.925, "dopants": {"B": {"effective_coordination_number": 2.94, "oxygen_bond_angstrom": 1.365, "share_of_its_oxygens_on_Si": 0.29, "share_of_its_oxygens_on_Hf": 0.47}, "Sc": {"effective_coordination_number": 4.71, "oxygen_bond_angstrom": 2.053, "share_of_its_oxygens_on_Si": 0.46, "share_of_its_oxygens_on_Hf": 0.5}}, "Si_O_Si_bridges": 41, "oxygens_on_one_Si": 14, "O_O_bonds": 0}, "structure_from_the_learned_potentials": {"cell_angstrom": [10.5, 10.5, 30.0], "elements": "O O O Si O O Si Si O O O O O O Si O O Si Si O O O Si O O Si Si Si Si O O O Si Si O O O O O O O O O Si O Si O O O O O O Si Si Si O Si O Si O Si O O Si O Si Si O O O O O O O Hf Hf O O O Hf O O O Hf O Hf Hf O O O O Hf O Hf O O Hf O Hf O Hf O O Hf O Hf O O O O O O Hf O O O O Hf Hf Hf O O O O O Hf O Hf O O O Hf Hf Hf O O Hf O Hf O O O O O B O Sc O O O Sc O O O O B O Sc B O O O O Sc Sc B B B O Sc O O O O", "tags": "010101000100110001111001111100000010100001110011001100111000000011110011212111122111122221111111211112222122122221112211222111121211211221221121111111111111111111111111111111", "positions_angstrom": [[1.491, 1.993, 8.85], [2.244, 4.019, 10.268], [9.067, 2.102, 5.344], [2.536, 7.485, 14.754], [9.126, 8.83, 7.502], [7.552, 7.529, 10.679], [10.117, 4.784, 8.226], [3.852, 3.66, 6.513], [1.049, 8.034, 7.568], [5.246, 8.636, 9.993], [8.272, 7.332, 5.501], [5.706, 0.946, 8.071], [7.024, 2.114, 9.914], [0.421, 10.134, 8.83], [5.2, 6.271, 7.128], [8.322, 10.027, 5.306], [3.523, 3.583, 8.073], [0.759, 0.859, 9.796], [10.401, 5.296, 11.42], [9.686, 6.676, 11.945], [9.266, 9.331, 11.655], [2.605, 4.09, 5.601], [10.39, 8.672, 8.504], [1.596, 0.316, 11.061], [7.852, 5.248, 14.202], [6.862, 2.193, 11.549], [8.7, 0.212, 11.034], [8.407, 4.06, 13.295], [1.323, 4.971, 5.975], [8.034, 4.657, 5.698], [4.728, 7.453, 6.122], [4.507, 6.543, 8.575], [7.152, 0.854, 8.822], [3.943, 8.838, 6.418], [2.746, 7.887, 10.27], [4.949, 4.838, 6.423], [10.096, 4.885, 9.852], [9.481, 3.463, 7.522], [6.614, 1.457, 5.625], [8.233, 0.871, 7.603], [0.058, 4.29, 5.236], [7.712, 10.202, 9.817], [1.464, 5.569, 11.778], [3.972, 7.943, 9.242], [1.112, 4.947, 7.603], [1.286, 8.006, 5.956], [9.788, 4.206, 12.431], [3.741, 1.844, 10.212], [4.82, 10.1, 5.991], [6.773, 6.34, 7.389], [7.293, 3.606, 12.18], [10.065, 7.78, 9.765], [9.26, 3.594, 5.905], [5.319, 1.043, 6.481], [2.81, 2.853, 9.327], [6.176, 9.02, 12.443], [3.862, 1.508, 11.816], [9.29, 6.03, 7.586], [9.034, 8.709, 5.877], [0.013, 8.662, 5.228], [8.076, 6.075, 6.505], [2.578, 8.879, 5.567], [1.52, 6.485, 5.478], [8.101, 0.973, 5.98], [5.51, 10.306, 15.39], [6.093, 7.98, 11.212], [9.07, 7.839, 11.034], [5.322, 6.628, 11.623], [3.565, 8.89, 7.997], [4.25, 2.17, 6.085], [3.64, 10.453, 12.492], [7.864, 1.026, 12.145], [6.957, 5.347, 24.066], [9.652, 3.758, 19.842], [4.245, 5.584, 24.166], [5.248, 5.601, 18.898], [7.237, 5.516, 18.888], [2.815, 1.134, 20.464], [2.538, 5.954, 15.129], [4.362, 1.682, 24.205], [8.269, 0.233, 24.208], [3.216, 9.068, 18.86], [3.264, 4.987, 18.99], [9.626, 8.788, 20.398], [3.2, 1.093, 17.902], [7.027, 7.275, 23.379], [1.463, 3.54, 22.596], [5.324, 7.297, 24.599], [0.043, 3.465, 24.185], [9.35, 8.892, 14.533], [5.15, 7.276, 19.896], [1.456, 1.525, 16.634], [5.003, 5.569, 13.724], [1.727, 10.326, 19.186], [6.25, 10.417, 20.646], [7.194, 2.103, 19.002], [9.62, 9.055, 24.001], [0.58, 8.621, 19.1], [1.353, 5.653, 19.749], [7.023, 3.722, 20.739], [9.836, 1.788, 20.248], [8.086, 8.033, 24.772], [8.372, 6.157, 22.235], [9.236, 5.084, 23.759], [5.752, 1.931, 22.772], [2.996, 2.752, 19.202], [2.776, 2.091, 23.124], [4.956, 5.371, 22.351], [9.095, 0.116, 19.393], [2.391, 4.997, 23.603], [3.04, 10.474, 24.365], [8.544, 8.988, 22.29], [6.447, 3.853, 22.617], [2.114, 6.843, 21.012], [3.404, 9.429, 21.967], [0.366, 1.923, 22.043], [10.319, 6.744, 24.245], [4.235, 8.911, 23.835], [7.588, 9.568, 15.179], [4.014, 10.07, 16.77], [4.693, 3.632, 24.68], [5.553, 10.492, 24.325], [8.08, 3.271, 23.664], [8.494, 0.837, 15.412], [0.512, 10.308, 20.928], [8.567, 5.318, 20.275], [1.841, 3.776, 20.592], [9.447, 1.776, 23.542], [9.142, 7.472, 17.325], [0.268, 0.327, 24.153], [1.392, 6.28, 17.806], [7.133, 0.095, 18.88], [6.889, 0.091, 22.7], [4.631, 9.091, 20.276], [0.22, 1.68, 14.986], [2.938, 7.325, 24.061], [1.749, 0.195, 22.632], [6.408, 7.939, 14.889], [1.355, 6.802, 22.854], [5.86, 8.746, 22.432], [8.426, 1.342, 21.799], [0.14, 5.114, 22.183], [0.897, 8.771, 22.968], [7.943, 8.416, 19.237], [6.434, 2.997, 19.663], [3.465, 8.408, 15.765], [2.886, 5.207, 16.876], [4.981, 5.675, 16.95], [5.128, 3.322, 19.374], [0.95, 7.958, 15.049], [2.245, 9.035, 11.748], [2.779, 2.331, 12.68], [3.768, 4.92, 11.811], [0.867, 9.593, 13.358], [5.404, 9.901, 18.249], [9.292, 1.78, 14.885], [2.768, 0.775, 15.326], [6.258, 5.995, 15.078], [2.53, 4.847, 11.303], [7.757, 9.386, 17.17], [0.802, 1.73, 18.763], [8.752, 2.853, 14.306], [3.118, 7.94, 13.315], [4.827, 9.099, 13.838], [0.532, 7.992, 17.2], [4.693, 5.717, 12.425], [0.163, 8.852, 14.259], [8.289, 8.31, 17.89], [2.254, 3.335, 17.236], [1.749, 0.978, 13.563], [9.81, 1.259, 10.461], [9.974, 6.686, 20.095], [5.41, 1.831, 12.126], [1.167, 10.078, 17.153]]}, "structure_after_r2SCAN": {"cell_angstrom": [10.5, 10.5, 30.0], "elements": "O O O Si O O Si Si O O O O O O Si O O Si Si O O O Si O O Si Si Si Si O O O Si Si O O O O O O O O O Si O Si O O O O O O Si Si Si O Si O Si O Si O O Si O Si Si O O O O O O O Hf Hf O O O Hf O O O Hf O Hf Hf O O O O Hf O Hf O O Hf O Hf O Hf O O Hf O Hf O O O O O O Hf O O O O Hf Hf Hf O O O O O Hf O Hf O O O Hf Hf Hf O O Hf O Hf O O O O O B O Sc O O O Sc O O O O B O Sc B O O O O Sc Sc B B B O Sc O O O O", "tags": "010101000100110001111001111100000010100001110011001100111000000011110011212111122111122221111111211112222122122221112211222111121211211221221121111111111111111111111111111111", "positions_angstrom": [[1.491, 1.993, 8.85], [2.31, 3.97, 10.294], [9.067, 2.102, 5.344], [2.353, 7.294, 14.482], [9.126, 8.83, 7.502], [7.489, 7.413, 10.788], [10.117, 4.784, 8.226], [3.852, 3.66, 6.513], [1.049, 8.034, 7.568], [5.215, 8.608, 10.089], [8.272, 7.332, 5.501], [5.706, 0.946, 8.071], [7.051, 2.111, 9.902], [0.512, 10.066, 8.937], [5.2, 6.271, 7.128], [8.322, 10.027, 5.306], [3.523, 3.583, 8.073], [0.724, 0.902, 9.792], [10.411, 5.263, 11.42], [9.734, 6.674, 11.928], [9.262, 9.295, 11.525], [2.605, 4.09, 5.601], [10.39, 8.672, 8.504], [1.488, 0.443, 11.134], [7.89, 5.339, 14.099], [6.904, 2.186, 11.533], [8.681, 0.191, 10.968], [8.384, 4.071, 13.274], [1.323, 4.971, 5.975], [8.034, 4.657, 5.698], [4.728, 7.453, 6.122], [4.507, 6.543, 8.575], [7.152, 0.854, 8.822], [3.943, 8.838, 6.418], [2.666, 7.873, 10.168], [4.949, 4.838, 6.423], [10.1, 4.854, 9.857], [9.481, 3.463, 7.522], [6.614, 1.457, 5.625], [8.233, 0.871, 7.603], [0.058, 4.29, 5.236], [7.627, 10.163, 9.814], [1.473, 5.53, 11.753], [3.966, 7.935, 9.238], [1.112, 4.947, 7.603], [1.286, 8.006, 5.956], [9.796, 4.178, 12.443], [3.762, 1.766, 10.156], [4.82, 10.1, 5.991], [6.773, 6.34, 7.389], [7.29, 3.619, 12.139], [9.974, 7.704, 9.689], [9.26, 3.594, 5.905], [5.319, 1.043, 6.481], [2.838, 2.821, 9.319], [6.415, 9.194, 12.516], [3.927, 1.402, 11.756], [9.29, 6.03, 7.586], [9.034, 8.709, 5.877], [0.013, 8.662, 5.228], [8.076, 6.075, 6.505], [2.578, 8.879, 5.567], [1.52, 6.485, 5.478], [8.101, 0.973, 5.98], [5.296, 10.124, 15.087], [6.117, 8.087, 11.325], [9.039, 7.774, 10.989], [5.195, 6.989, 12.115], [3.565, 8.89, 7.997], [4.25, 2.17, 6.085], [3.673, 10.292, 12.243], [7.958, 1.053, 12.126], [6.916, 4.987, 23.728], [9.731, 3.594, 19.446], [4.204, 5.224, 23.828], [5.116, 5.367, 18.657], [7.101, 5.216, 18.605], [2.807, 0.768, 20.149], [2.346, 5.77, 14.877], [4.32, 1.321, 23.867], [8.228, -0.128, 23.87], [3.123, 8.775, 18.515], [3.178, 4.684, 18.707], [9.506, 8.513, 20.015], [3.073, 0.849, 17.616], [6.985, 6.914, 23.041], [1.422, 3.18, 22.259], [5.282, 6.937, 24.261], [0.002, 3.104, 23.847], [9.234, 8.812, 14.232], [5.068, 7.058, 19.605], [1.311, 1.299, 16.38], [4.928, 5.282, 13.735], [1.628, 10.021, 18.87], [6.257, 10.097, 20.287], [7.229, 1.84, 18.662], [9.578, 8.694, 23.663], [0.439, 8.351, 18.716], [1.179, 5.216, 19.443], [7.058, 3.387, 20.426], [9.709, 1.539, 19.897], [8.044, 7.672, 24.434], [8.331, 5.797, 21.897], [9.194, 4.724, 23.422], [5.711, 1.57, 22.434], [3.019, 2.447, 18.911], [2.734, 1.73, 22.786], [4.914, 5.011, 22.013], [9.023, -0.137, 19.054], [2.35, 4.636, 23.265], [2.999, 10.113, 24.027], [8.503, 8.627, 21.952], [6.406, 3.492, 22.28], [1.986, 6.435, 20.662], [3.358, 9.095, 21.642], [0.289, 1.601, 21.673], [10.277, 6.384, 23.907], [4.193, 8.55, 23.497], [7.393, 9.468, 14.632], [3.837, 9.855, 16.458], [4.651, 3.271, 24.342], [5.512, 10.131, 23.988], [8.039, 2.911, 23.326], [8.281, 0.723, 15.145], [0.441, 9.95, 20.614], [8.485, 5.034, 19.93], [1.836, 3.393, 20.293], [9.405, 1.416, 23.204], [8.998, 7.216, 16.896], [0.226, -0.034, 23.815], [1.238, 5.933, 17.531], [7.066, -0.189, 18.453], [6.848, -0.269, 22.362], [4.556, 8.888, 19.917], [0.031, 1.541, 14.775], [2.897, 6.964, 23.723], [1.707, -0.166, 22.294], [6.242, 7.771, 14.729], [1.314, 6.441, 22.516], [5.819, 8.385, 22.094], [8.364, 1.006, 21.48], [0.085, 4.747, 21.838], [0.856, 8.41, 22.63], [7.84, 8.204, 18.789], [6.448, 2.71, 19.329], [3.326, 8.184, 15.473], [2.775, 4.947, 16.584], [4.85, 5.478, 16.727], [5.129, 3.027, 19.086], [0.78, 7.775, 14.764], [2.166, 9.026, 11.614], [2.88, 2.232, 12.649], [3.807, 5.129, 11.669], [0.798, 9.52, 13.194], [5.254, 9.763, 17.942], [9.106, 1.694, 14.728], [2.611, 0.64, 15.047], [6.234, 5.859, 15.045], [2.571, 4.885, 11.247], [7.623, 9.168, 16.708], [0.69, 1.413, 18.489], [8.607, 2.897, 14.361], [2.938, 7.773, 13.064], [4.684, 8.835, 13.636], [0.407, 7.644, 16.879], [4.622, 5.77, 12.522], [0.056, 8.758, 14.03], [8.154, 8.099, 17.418], [2.163, 3.075, 17.0], [1.575, 0.974, 13.314], [9.727, 1.261, 10.317], [9.856, 6.422, 19.765], [5.47, 1.726, 12.078], [1.158, 9.789, 16.827]]}, "run_times": ["melt and quench of 2 cells with the learned potential PET-MAD, 64 runs (174 atoms): 3,039 to 5,379 s each on 4 vCPUs (AMD EPYC).", "r²SCAN relaxation, 127 runs (174 atoms): 98 to 826 s each on 16 vCPUs (AMD EPYC, Intel Xeon).", "HSE06 single point, 4 runs (174 atoms): 584 to 919 s each on 16 vCPUs (AMD EPYC, Intel Xeon)."]}